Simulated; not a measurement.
{"formula": "La3Zn4Al4", "space_group": "Immm", "property": "plasma frequency and Fermi velocity", "method": {"name": "r²SCAN", "program": "The DFT code and BoltzTraP2 26.3.1", "known_error": "In our tests on 28 metals, its plasma frequencies missed the measured ones by 13% in the median and were mostly too high, most of all in the magnets Fe and FeSn, at 1.7 and 2.6 times the measured."}, "notes": ["BoltzTraP2 interpolated the bands from 2568 irreducible k-points. The sums over the Fermi surface are at 300 K, without spin–orbit coupling. The plasma frequency is Drude's, unscreened. All electrons are taken to have one mean free path λ, which isn't calculated. Correlations that make electrons heavier are left out.", "These are the figures of the magnetic order that is given, and can change much with that order."], "caution": "The crystal's structure or ground state is in some doubt; see the notes after the results.", "values": {"plasma_frequency_eV": 3.35, "rms_fermi_velocity_1e5_m_per_s": 4.11, "resistivity_times_mean_free_path_1e-16_ohm_m2": 19.5, "lowest_plasma_frequency_eV": 2.43, "highest_plasma_frequency_eV": 3.93, "resistivity_times_mean_free_path_along_best_axis_1e-16_ohm_m2": 13.3, "resistivity_times_mean_free_path_along_worst_axis_1e-16_ohm_m2": 39.6, "spin_polarisation_of_current_percent": 9}, "structure": {"cell": {"a": 4.183, "b": 4.389, "c": 26.727}, "sites": [["La", "2a", 0, 0, 0], ["La", "4j", 0.5, 0, 0.3501], ["Zn", "4i", 0, 0, 0.4514], ["Zn", "4j", 0.5, 0, 0.1931], ["Al", "4i", 0, 0, 0.2505], ["Al", "4j", 0.5, 0, 0.0969]], "relaxed_in": "r²SCAN", "starting_structure": "a calculated one from the Alexandria database"}, "ground_state": {"method": "r²SCAN", "program": "dft", "energy_above_hull_meV_per_atom": 35, "magnetic_order": "ferromagnetic", "kind_of_order_is_decided_in_this_method": false}, "notes_on_the_results": {"notes": ["The plasma frequency is 3.93 eV along a, 3.51 along b and 2.43 along c, with a root mean square of 3.35.", "The resistivity times λ is 13.3 × 10⁻¹⁶ Ω m² along a, 18.6 along b and 39.6 along c, with a harmonic mean of 19.5.", "The mean plasma frequency is 2.48 eV for the majority spin and 2.25 eV for the minority spin, which add in squares. In these sums the two spins have 0.27 and 0.30 states per eV and atom, with root-mean-square velocities of 4.41 and 3.82 × 10⁵ m/s. With one relaxation time, the current's spin polarisation is 9%, in favour of the majority spin.", "The remaining notes are on the crystal's structure and ground state.", "The magnetic order is undecided, since a rougher run with opposed spins, which are slight within the atomic spheres, ended near or below parallel spins and wasn't followed up. DFT often gives a metal weak moments that the real one lacks, so this one's may not be real."]}, "run_times": {"this_property": ["r²SCAN single point with band energies, 11 runs (11 atoms, 400 k-points, spin-polarised): from 30 s (bands at 320 k-points) to 76 s (bands at 856 k-points) on 16 vCPUs (AMD EPYC), summing to 10 min.", "BoltzTraP2, band interpolation and Boltzmann transport, 5 runs (11 atoms, 16 bands): from 4 s (67 irreducible k-points) to 39 s (2,568 irreducible k-points) on 4 vCPUs (Intel Xeon), summing to 68 s.", "Together these used 2.8 vCPU-hours."]}}